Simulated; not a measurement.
{"formula": "C20H16Br2CuN8S2", "space_group": "P-1", "property": "magnetic ordering temperature, exchange couplings and magnons", "method": {"name": "r²SCAN+rVV10 fit to collinear orders' energies, with a classical Monte Carlo", "program": "The DFT code and UppASD 6.0.2", "known_error": "Our tests had too few crystals with such spins to give its error."}, "notes": ["These values belong to the calculated collinear order, which may well not be the real one, and another order would have others.", "The couplings are from the energies of collinear orders, with the relaxed crystal held. 14 runs were made, in cells of up to 98 atoms. The k-meshes have 12 points.", "This fit gave KCuF₃ five times its measured temperature, so with spins on Cu its temperatures may be far too high.", "The model leaves out anisotropy, which can hold a collinear order against a small gain.", "The Curie–Weiss temperature is much rougher than an ordering temperature, and can have the wrong sign where couplings compete.", "A coupling's neighbours are the number of such pairs that an atom of its first site has, on average.", "With the same couplings, quantum spins S would have mean-field and Curie–Weiss temperatures (S + 1)/S times as large as these classical ones.", "The remaining notes are on the crystal's structure and ground state.", "r²SCAN binds monovalent Cu in halides too weakly against divalent Cu and the metal, by 0.3 to 0.5 eV for each Cu atom in our tests against measurement. So it makes the real CuCl, CuBr and CuI unstable, and halides with less Cu too stable.", "Without a U, the gap in r²SCAN+rVV10 of a compound with moments on an open d shell can be several times too narrow.", "r²SCAN+rVV10 can choose the wrong magnetic order, or give one to a crystal that really has none."], "caution": "Some of these results are doubtful; see the notes after them.", "values": {"curie_temperature_K": null, "mean_field_temperature_K": null, "curie_weiss_temperature_K": -0.87, "model_keeps_the_order": false, "magnon_bandwidth_meV": null, "mean_spins_with_what_they_induce_μB": {"Cu": 1.0}, "chief_couplings": [{"pair": "Cu–Cu", "distance_Å": 8.86, "neighbours": 2, "J_meV": -0.11}]}, "structure": {"cell": {"a": 6.627, "b": 8.34, "c": 11.255, "alpha": 98.4, "beta": 105.22, "gamma": 108.41}, "sites": [["Cu", "1a", 0, 0, 0], ["C", "2i", 0.0242, 0.8028, 0.2008], ["C", "2i", 0.0183, 0.4481, 0.7123], ["C", "2i", 0.0706, 0.6253, 0.692], ["C", "2i", 0.1953, 0.0112, 0.3771], ["C", "2i", 0.2972, 0.1062, 0.51], ["C", "2i", 0.3208, 0.0201, 0.6078], ["C", "2i", 0.373, 0.2887, 0.5405], ["C", "2i", 0.4166, 0.1154, 0.7339], ["C", "2i", 0.4687, 0.383, 0.6666], ["C", "2i", 0.4901, 0.2968, 0.7636], ["N", "2i", 0.066, 0.9537, 0.1695], ["N", "2i", 0.0815, 0.6922, 0.38], ["N", "2i", 0.1041, 0.8331, 0.3295], ["N", "2i", 0.1728, 0.0831, 0.2799], ["H", "2i", 0.0239, 0.3078, 0.2682], ["H", "2i", 0.0263, 0.617, 0.5904], ["H", "2i", 0.2501, 0.7029, 0.7391], ["H", "2i", 0.2651, 0.8794, 0.5844], ["H", "2i", 0.3547, 0.3544, 0.4645], ["H", "2i", 0.4339, 0.0485, 0.8096], ["H", "2i", 0.4387, 0.6289, 0.138], ["H", "2i", 0.4738, 0.4755, 0.309], ["S", "2i", 0.0975, 0.4171, 0.867], ["Br", "2i", 0.366, 0.2284, 0.0636]], "relaxed_in": "r²SCAN+rVV10", "starting_structure": "a measured one from the Crystallography Open Database"}, "ground_state": {"method": "r²SCAN+rVV10", "program": "dft", "energy_above_hull_meV_per_atom": 296, "magnetic_order": "ferromagnetic", "kind_of_order_is_decided_in_this_method": false}, "notes_on_the_results": {"notes": ["They are fitted to E = −Σ J e·e over pairs of unit vectors, so a positive J favours parallel spins. There are 4 couplings, out to 11.3 Å, which take in those of longer bonds. Of the couplings, 3 are too small to tell from none, and taken as none. The fit misses the energies by 0.00 meV per spin, where those energies span 0.23 meV per spin. One of the orders lies 0.23 meV per spin below the calculated order.", "All of one atom's couplings add up to: Cu −0.22 meV.", "Cooled in UppASD, the model ends in a spiral or canted state, 0.22 meV per spin below this order. In that state the Cu–Cu pairs at 8.86 Å that are parallel in this order have a mean cosine of −1.00.", "In a classical Monte Carlo (UppASD) the cooled state orders at 0.02 K, against 0.87 K in mean field. Since that state isn't the collinear order that was calculated, neither of its temperatures is given as a value. Its couplings of over a twentieth of the strongest join the spins only into chains. The Monte Carlo's figure then rests on what little holds the order together, and on the shape of the sample that was simulated, so it isn't given as a value. Whether and where the real crystal orders would also depend on quantum fluctuations and on the anisotropy, which is left out.", "The remaining notes are on the crystal's structure and ground state.", "Its volume ends 5% smaller than in the measured structure from which it began. The calculation leaves out thermal and zero-point expansion.", "The magnetic order is undecided, since the lowest states are too close to rank with confidence.", "The gap depends on the order: in r²SCAN+rVV10 and on the same k-points, another state, with opposed spins and no net moment, has a gap that is 0.06 eV wider."]}, "run_times": {"this_property": ["r²SCAN+rVV10 single point, 14 runs (98 atoms, 12 k-points, spin-polarised): 13 to 44 s each on 16 vCPUs, summing to 6.6 min.", "UppASD, classical Heisenberg Monte Carlo temperature scan with the model's ground state (1 spin and 1 coupling per cell, supercells of some thousands of spins): 23 s on 16 vCPUs (Intel Xeon).", "Together these used 1.9 vCPU-hours."]}}